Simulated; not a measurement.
{"formula": "Cs2SnCl6", "space_group": "Fm-3m", "property": "band gap under pressure", "method": {"name": "r²SCAN+rVV10, from cells of slightly less and more volume with the shape and atoms relaxed, at 0 K", "program": "dft", "known_error": "In our tests of r²SCAN on nine mostly stiff crystals without moments, the gap's dE/d ln V was on average 1.0 eV from the measured one and its dE/dP 7 meV per GPa, though a soft crystal's error per GPa can be many times that."}, "notes": ["The slopes leave out spin–orbit coupling, which can change them.", "The remaining notes are on the crystal's structure and ground state.", "The gap of a halide in r²SCAN+rVV10 is typically 25 to 35% too narrow, by our tests."], "structure": {"cell": {"a": 10.284}, "sites": [["Cs", "8c", 0.25, 0.25, 0.25], ["Sn", "4a", 0, 0, 0], ["Cl", "24e", 0.2384, 0, 0]], "relaxed_in": "r²SCAN+rVV10", "starting_structure": "a measured one from the Crystallography Open Database"}, "values": {"gap_slope_with_pressure_meV_per_GPa": -101, "gap_slope_with_log_volume_eV": 1.56, "least_direct_gap_slope_with_log_volume_eV": 1.56, "hydrostatic_bulk_modulus_GPa": 15.5}, "ground_state": {"method": "r²SCAN+rVV10", "program": "dft", "energy_above_hull_meV_per_atom": 0, "band_gap_eV": 3.06, "band_gap_with_spin_orbit_eV": 3.04, "magnetic_order": "none"}, "notes_on_the_results": {"notes": ["With 2% less and more volume (steps of 0.02 in ln V), and the shape and atoms relaxed, the pressure changes by +0.33 and −0.29 GPa, which is a bulk modulus of 15.5 GPa.", "The r²SCAN+rVV10 gap changes by −32 meV when squeezed and by +30 meV when stretched, so dE/d ln V is 1.56 eV and dE/dP is −100.7 meV per GPa.", "The gap stays direct, so the least direct gap has nearly the same slope."]}, "run_times": {"this_property": ["r²SCAN+rVV10 relaxation in a fixed cell, 3 runs (9 atoms, 5×5×5 k-mesh): from 9 s (1 step) to 14 s (3 steps) on 4 vCPUs (AMD EPYC), summing to 36 s.", "r²SCAN+rVV10 single point with band energies, 3 runs (9 atoms, 4×4×4 k-mesh, bands at 8 k-points): 7 to 10 s each on 4 vCPUs (AMD EPYC), summing to 25 s.", "Together these used 4.1 vCPU-minutes."]}}